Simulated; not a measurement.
{"formula": "MnSn2F6", "space_group": "C2/c", "property": "electric field gradients and quadrupole couplings", "method": {"name": "r²SCAN+U (U = 1.7 eV on Mn)", "program": "dft", "known_error": "In our tests on 74 crystals, none a known magnet or with a U, 83 quadrupole couplings lay typically 10% from the measured ones, but small ones can be far off, and in four salts with nearly degenerate d orbitals Fe's Mössbauer splittings were mostly 1.6 to 3 times too large."}, "notes": ["The gradients are for atoms at rest. Vzz is the tensor's principal value of largest size. A coupling is the size of eQVzz/h, for the isotope's tabulated quadrupole moment Q (Stone, IAEA, INDC(NDS)-0833, 2021). A site's number counts its element's sites in the structure's order.", "Spin–orbit coupling is left out, which can move the gradients at and beside Sn. In our tests it moved some heavy elements' by next to nothing, and Bi's in Bi₂Se₃ by over half.", "The gradients are those of the magnetic state, whose order, uneven filling of the orbitals or slight distortion can give a site a gradient or an asymmetry that the structure's symmetry forbids. Where it makes a site's atoms differ, the largest is given. An NQR line leaves out the hyperfine field of that order, which would split it.", "The remaining notes are on the crystal's structure and ground state.", "In our tests on five chlorides and bromides, the gap in r²SCAN with a U was up to 1.5 eV too narrow. We have tested no fluoride, whose gap may be several eV too narrow.", "r²SCAN+U can choose the wrong magnetic order, or give one to a crystal that really has none."], "caution": "Some of these results are doubtful; see the notes after them.", "values": {"sites": {"Mn": {"Vzz_1e21_V_per_m2": -3.27, "asymmetry": 0.86, "Vzz_axis": "at 47° to its shortest bond (to F)", "isotope": "55Mn", "quadrupole_coupling_size_MHz": 26.1, "highest_NQR_line_MHz": 7.06}, "Sn": {"Vzz_1e21_V_per_m2": -25.1, "asymmetry": 0.17}, "F1": {"Vzz_1e21_V_per_m2": 5.31, "asymmetry": 0.67}, "F2": {"Vzz_1e21_V_per_m2": -4.39, "asymmetry": 0.76}, "F3": {"Vzz_1e21_V_per_m2": 9.5, "asymmetry": 0.34}}}, "structure": {"cell": {"a": 10.509, "b": 11.759, "c": 5.676, "beta": 112.1}, "sites": [["Mn", "4e", 0, 0.0775, 0.25], ["Sn", "8f", 0.1916, 0.3747, 0.2275], ["F", "8f", 0.1363, 0.0017, 0.1015], ["F", "8f", 0.1315, 0.2038, 0.4492], ["F", "8f", 0.1266, 0.4468, 0.488]], "relaxed_in": "r²SCAN+U (U = 1.7 eV on Mn)", "starting_structure": "a calculated one from the Alexandria database"}, "ground_state": {"method": "r²SCAN+U", "program": "dft", "energy_above_hull_meV_per_atom": 44, "magnetic_order": "ferromagnetic", "kind_of_order_is_decided_in_this_method": false}, "notes_on_the_results": {"notes": ["By Löwdin's projections, Mn's d orbitals hold 5.20 electrons, and dxy + dx²−y² − (dxz + dyz)/2 − dz² is −0.02, with z along the axis of Vzz. These counts move charge from anions to cations, so they compare only between sites with like neighbours, and to about 0.03 electron. A positive imbalance makes Vzz more positive, but uneven p orbitals, which aren't counted, often outweigh it.", "Where the asymmetry is near 1, Vzz's sign and axis say little.", "The remaining notes are on the crystal's structure and ground state.", "The magnetic order is undecided, since the lowest states are too close to rank with confidence.", "The gap depends on the order: in r²SCAN+U and on the same k-points, another state, with opposed spins and no net moment, has a gap that is 0.13 eV wider."]}, "run_times": {"this_property": ["r²SCAN+U single point with electric field gradients (18 atoms, 120 k-points, spin-polarised): 40 s on 16 vCPUs (AMD EPYC).", "r²SCAN+U single point (18 atoms, 120 k-points, spin-polarised): 44 s on 16 vCPUs (AMD EPYC).", "Together these used 22 vCPU-minutes."]}}